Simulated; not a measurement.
{"formula": "BaPdSn3", "space_group": "I4mm", "property": "plasma frequency and Fermi velocity", "method": {"name": "r²SCAN", "program": "The DFT code and BoltzTraP2 26.3.1", "known_error": "In our tests on 28 metals, its plasma frequencies missed the measured ones by 13% in the median and were mostly too high, most of all in the magnets Fe and FeSn, at 1.7 and 2.6 times the measured."}, "notes": ["BoltzTraP2 interpolated the bands from 380 irreducible k-points. The sums over the Fermi surface are at 300 K, without spin–orbit coupling. The plasma frequency is Drude's, unscreened. All electrons are taken to have one mean free path λ, which isn't calculated. Correlations that make electrons heavier are left out."], "values": {"plasma_frequency_eV": 4.43, "rms_fermi_velocity_1e5_m_per_s": 7.87, "resistivity_times_mean_free_path_1e-16_ohm_m2": 20.9, "lowest_plasma_frequency_eV": 3.78, "highest_plasma_frequency_eV": 4.72, "resistivity_times_mean_free_path_along_best_axis_1e-16_ohm_m2": 19.1, "resistivity_times_mean_free_path_along_worst_axis_1e-16_ohm_m2": 25.6}, "structure": {"cell": {"a": 4.934, "c": 11.221}, "sites": [["Ba", "2a", 0, 0, 0], ["Pd", "2a", 0, 0, 0.3501], ["Sn", "2a", 0, 0, 0.5879], ["Sn", "4b", 0, 0.5, 0.2503]], "relaxed_in": "r²SCAN", "starting_structure": "a calculated one from the Materials Project"}, "ground_state": {"method": "r²SCAN", "program": "dft", "energy_above_hull_meV_per_atom": 0, "magnetic_order": "none"}, "notes_on_the_results": {"notes": ["The plasma frequency is 4.72 eV in the ab plane and 3.78 along c, with a root mean square of 4.43.", "The resistivity times λ is 19.1 × 10⁻¹⁶ Ω m² in the ab plane and 25.6 along c, with a harmonic mean of 20.9."]}, "run_times": {"this_property": ["r²SCAN single point with band energies, 2 runs (5 atoms, 400 k-points): 15 s (bands at 66 k-points) and 21 s (bands at 153 k-points) on 4 vCPUs (AMD EPYC).", "r²SCAN single point with band energies, 3 runs (5 atoms, 400 k-points): from 9 s to 13 s (both of those: bands at 320 k-points) on 16 vCPUs (AMD EPYC), summing to 34 s.", "BoltzTraP2, band interpolation and Boltzmann transport, 3 runs (5 atoms, 5 bands): from 7 s (66 irreducible k-points) to 9 s (380 irreducible k-points) on 4 vCPUs (AMD EPYC), summing to 25 s.", "Together these used 13 vCPU-minutes."]}}